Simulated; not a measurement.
{"formula": "FrNaBr2", "space_group": "P4/nmm", "property": "band gap", "method": {"name": "HSE06, without phonons or spin–orbit coupling, but for the values that name the coupling", "program": "dft"}, "notes": ["The change that spin–orbit coupling makes to the gap is from HSE06 made self-consistent with it.", "The remaining notes are on the crystal's structure and ground state.", "Nearly all the compounds of Fr from which the hull is built are copies of like elements' compounds, so a missing competing phase is likelier than usual."], "structure": {"origin_choice": 2, "cell": {"a": 5.397, "c": 10.394}, "sites": [["Fr", "2c", 0.25, 0.25, 0.3018], ["Na", "2c", 0.25, 0.25, 0.9128], ["Br", "2a", 0.75, 0.25, 0], ["Br", "2c", 0.25, 0.25, 0.6482]], "relaxed_in": "r²SCAN+rVV10", "starting_structure": "a guess, made by putting other elements into another crystal's structure, with its cell estimated from like compounds, by learned potentials and a fit to DFT's volumes"}, "values": {"band_gap_eV": 5.1, "gap_type": "indirect", "valence_top_at": "M", "conduction_bottom_at": "Γ", "least_direct_gap_eV": 5.15, "least_direct_gap_at": "Γ", "band_gap_with_spin_orbit_eV": 4.94, "gap_type_with_spin_orbit": "direct, or nearly so", "least_direct_gap_with_spin_orbit_eV": 4.94}, "ground_state": {"method": "r²SCAN+rVV10", "program": "dft", "energy_above_hull_meV_per_atom": 47, "band_gap_eV": 4.52, "band_gap_with_spin_orbit_eV": 4.38, "magnetic_order": "none"}, "notes_on_the_results": {"on_the_method": {"known_error": "In our tests on ten ionic halides to which it gave 4 to 6 eV, HSE06 was 1.1 to 2.6 eV narrower than the measured band gap."}}, "run_times": {"this_property": ["HSE06 single point with band energies, 2 runs (8 atoms, 18 k-points): 9 s (bands at 1 k-point) and 18 s (bands at 5 k-points) on 16 vCPUs (Intel Xeon).", "HSE06+SOC single point with band energies (8 atoms, 18 k-points, bands at 1 k-point): 5.3 min on 32 vCPUs (Intel Xeon).", "Together these used 2.9 vCPU-hours."]}}